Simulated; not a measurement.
{"formula": "NdGaO3", "space_group": "Pnma", "property": "sound speeds, the Debye temperature, and rough estimates of the thermal conductivity", "method": {"name": "Christoffel's equation for sound, starting from the crystal as relaxed in optB86b-vdW", "program": "VASP 6.6.1", "run_in": "optB86b-vdW", "by_quantity": ["Debye temperature, longitudinal speed of sound, transverse speed of sound: optB86b-vdW, from the elastic constants"], "in_general": "The elastic constants, from strained cells in the ground state's own method, give the speeds and the Debye temperature. Cahill's model gives the conductivity of a glass, and Slack's formula a rough one for the crystal, with no scattering calculated and the anharmonicity guessed from Poisson's ratio. In our test on 51 measured crystals, with r²SCAN's elastic constants, Slack's was typically off by a factor of 2.6, either way. The ground state's own program gives the stresses. Our own scripts fit the elastic constants to them, and apply the published formulas.", "caveats": ["Our PAW files hold the 4f electrons of Nd in the core, as those of a trivalent ion, so its 4f moments and levels are left out unless a method treats that shell by name."]}, "values": {"longitudinal_sound_speed_of_a_polycrystal_in_km/s": 6.16, "shear_sound_speed_of_a_polycrystal_in_km/s": 3.3, "Debye_mean_of_the_sound_speeds_in_km/s": 3.67, "highest_sound_speed_in_any_direction_in_km/s": 6.45, "lowest_sound_speed_in_any_direction_in_km/s": 2.95, "acoustic_impedance_of_a_polycrystal_in_MRayl": 45.7, "Debye_temperature_from_the_elastic_constants_in_K": 481, "least_lattice_thermal_conductivity_at_300_K_by_Cahill's_model_in_W/(m_K)": 1.16, "lattice_thermal_conductivity_at_300_K_by_Slack's_formula_in_W/(m_K)": 6.0}, "structure": {"cell": {"a": 5.563, "b": 7.75, "c": 5.442}, "sites": [["Nd", "4c", 0.0497, 0.25, 0.4878], ["Ga", "4a", 0, 0, 0], ["O", "4c", 0.4801, 0.25, 0.5844], ["O", "8d", 0.2081, 0.5451, 0.7086]], "relaxed_in": "optB86b-vdW", "starting_structure": "a measured one from the Crystallography Open Database"}, "notes_on_the_results": {"notes": ["Sound, from the elastic constants by VASP's optB86b-vdW: in a polycrystal 6.16 km/s lengthwise and 3.30 in shear, from a bulk modulus of 173 GPa, a shear modulus of 80.9 GPa and a density of 7.42 g/cm³. Its acoustic impedance is 45.7 MRayl.", "The three waves' speeds in km/s are 5.54, 3.84 and 3.13 along a; 6.09, 3.84 and 3.58 along b; 6.30, 3.58 and 3.13 along c. Over all directions they range from 2.95 to 6.45.", "Debye temperature: 481 K, from a mean speed of 3.67 km/s, which is over the single crystal's directions and weights the slowest waves most.", "Cahill's model gives 1.16 W/(m K) at 300 K for the conductivity that its lattice would have as a glass, which is roughly the least that it could have.", "Slack's formula gives 6 W/(m K) at 300 K, for 20 atoms in the primitive cell and a Grüneisen parameter of 1.76, which is only guessed from Poisson's ratio, 0.30. No scattering of phonons was calculated."]}, "run_times": {"this_calculation": ["The learned potential PET-OMat, finite-difference Hessian to precondition DFT's relaxation, 7 runs (20 atoms): 10 to 11 s each on 4 vCPUs (Intel Xeon), summing to 72 s.", "VASP, optB86b-vdW relaxation in a fixed cell for the elastic constants, 7 runs (20 atoms, 72 k-points): from 2.1 min (2 steps) to 6.3 min (3 steps) on 32 vCPUs (AMD EPYC), summing to 30 min.", "Together these used 16 vCPU-hours."]}}